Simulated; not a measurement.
{"formula": "C16H12CdN2O8", "space_group": "P2/c", "property": "orbital make-up of the electronic states", "method": {"name": "r²SCAN+rVV10, with Löwdin's projections of the states", "program": "our DFT code", "known_error": "In our tests on 61 crystals, our DFT code and VASP agreed within 0.05 eV on a centre and 1 point on a share nine times in ten, but another choice of orbitals often changes a share by 10 to 60% of itself, and typically moves a centre by 0.1 eV, or by 0.3 for an early metal's d and 0.7 for a metal's p."}, "notes": ["Our DFT code projects the states on free atoms' orbitals, made orthogonal by Löwdin's method, and our own script averages over energy, so counts and shares are approximate.", "A shell's centre is the mean energy of the middle 80% of its filled states, over all its element's atoms, and its marks are the means around their 10% and 90% points. Its count includes its share of the bonds, so a formally empty shell has one too.", "In our tests against measurement (in arXiv:1505.05245 and arXiv:2007.11150), r²SCAN put the d states of Zn and Cd 1.6 to 3.2 eV too high.", "Energies are from the valence-band top, and states are counted down to −12 eV, or −17 for Cd 4d. A shell may have gaps between its marks, so its centre is a mean and needn't be a level. Weight in a distant band can pull a mark far out, and the centre too.", "The shares of the highest filled and the lowest empty state are means over any states that are degenerate with them. Those within 0.3 eV can differ, since a flatter band nearby can outweigh that state.", "The rest of the states lies in shells that aren't named, such as most elements' outer s, or in no orbital, as between the atoms. Most metals' empty p shells aren't projected on, so their neighbours' counts and shares take in part of that weight.", "The remaining notes are on the crystal's structure and ground state.", "The gap in r²SCAN+rVV10 is typically 20 to 30% too narrow, by our tests."], "caution": "Some of these results are doubtful; see the notes after them.", "structure": {"cell": {"a": 8.092, "b": 7.826, "c": 13.348, "beta": 104.84}, "sites": [["N", "4g", 0.3601, 0.1689, 0.0845], ["H", "4g", 0.1408, 0.312, 0.0322], ["H", "4g", 0.1862, 0.0343, 0.97], ["H", "4g", 0.2419, 0.2992, 0.3078], ["H", "4g", 0.2973, 0.4092, 0.5802], ["H", "4g", 0.3609, 0.0878, 0.5446], ["H", "4g", 0.4172, 0.0325, 0.3558], ["Cd", "2e", 0, 0.8015, 0.25], ["C", "4g", 0.1596, 0.0549, 0.617], ["C", "4g", 0.2674, 0.0111, 0.0474], ["C", "4g", 0.2766, 0.3195, 0.0686], ["C", "4g", 0.3521, 0.3726, 0.8448], ["C", "4g", 0.3653, 0.4702, 0.0942], ["C", "4g", 0.3776, 0.3073, 0.3434], ["C", "4g", 0.4582, 0.4651, 0.3644], ["C", "4g", 0.4714, 0.1598, 0.3691], ["O", "4g", 0.075, 0.1882, 0.5855], ["O", "4g", 0.1619, 0.0204, 0.2002], ["O", "4g", 0.1956, 0.3975, 0.8016], ["O", "4g", 0.4239, 0.2348, 0.8746]], "relaxed_in": "r²SCAN+rVV10", "starting_structure": "a measured one from the Crystallography Open Database"}, "values": {"filled_shells": {"N 2p": {"electrons_per_atom": 3.0, "centre_eV": -6.35, "lower_mark_eV": -11.0, "upper_mark_eV": -2.3}, "H 1s": {"electrons_per_atom": 0.7, "centre_eV": -5.73, "lower_mark_eV": -9.7, "upper_mark_eV": -3.3}, "Cd 4d": {"electrons_per_atom": 10.0, "centre_eV": -5.76, "lower_mark_eV": -6.7, "upper_mark_eV": -4.0}, "C 2p": {"electrons_per_atom": 2.6, "centre_eV": -5.16, "lower_mark_eV": -9.7, "upper_mark_eV": -1.5}, "O 2p": {"electrons_per_atom": 4.7, "centre_eV": -2.48, "lower_mark_eV": -6.5, "upper_mark_eV": -0.1}}, "shares_within_0.3_eV_of_the_valence_band_top_percent": {"O 2p": 87, "C 2p": 6, "Cd 4d": 3, "the rest": 3}, "shares_within_0.3_eV_of_the_conduction_band_bottom_percent": {"C 2p": 65, "N 2p": 20, "O 2p": 10, "H 1s": 1, "the rest": 4}, "shares_of_the_highest_filled_state_percent": {"O 2p": 92, "C 2p": 5, "Cd 4d": 2, "the rest": 2}, "shares_of_the_lowest_empty_state_percent": {"C 2p": 64, "N 2p": 19, "O 2p": 11, "H 1s": 1, "the rest": 5}}, "ground_state": {"method": "r²SCAN+rVV10", "program": "our DFT code", "energy_above_hull_meV_per_atom": 219, "magnetic_order": "none"}, "notes_on_the_results": {"notes": ["What a shell has below the lowest energy that is counted, as in the 2s bands of N, O and F, is left out, so its count can be short. That limit may run through a band here, so the marks and centres of N 2p may depend on it.", "The remaining notes are on the crystal's structure and ground state.", "Its cell's c ends 7% shorter than in the measured structure from which it began. The calculation leaves out thermal and zero-point expansion."]}, "run_times": {"this_property": ["Our DFT code, r²SCAN+rVV10 single point with density of states (78 atoms, 48 k-points, 245-point k-mesh for the density of states): 3.3 min on 16 vCPUs (AMD EPYC)."]}}